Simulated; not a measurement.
{"material": "Au(111) on HfSiO₄(100) (zircon structure)", "family": "metal films on oxides and halides", "design": {"metal": "Au(111)", "substrate": "HfSiO4(100)"}, "interface": "Au(111) on HfSiO₄(100) (zircon structure)", "metal_structure": "fcc", "model": "A clean film on a clean face, at 0 K. It is strained to a common cell with at least six of its atoms to a layer, and never to a smaller one or a multiple of that, even where the two lattices match, so it usually meets the face at many different sites. The work of adhesion is the work to part them, or twice the metal's surface energy if that is less. The contact angle follows from it by the Young–Dupré equation.", "method": "r²SCAN+rVV10 with PAW at 450 eV, in the DFT code. The learned potential PET-MAD searched for the face's reconstruction and the film's placing, and DFT relaxed the lowest that it found, with the ceramic's lower half held and the film's outer layers rigid. There is no dipole correction. Each material's crystal and surface energy, and an insulator's band edges, were calculated once beforehand, and aren't among this design's timed runs.", "check_against_measurements": {"summary": "The work of adhesion was compared with published wetting, mostly read at second hand (Harding 1970, Ogino 1973, Li 1992, Gladkikh 2015, and others). Nearly all is of liquid drops, whose works were divided by 0.78, the median ratio of the liquids' measured tensions to the calculated surface energies. On 46 pairs, changes were 0.73 J/m² off, against 0.84 for predicting none, but changes of substrate alone were no better than predicting none, and Fe, Co and Ni on silica came out about 1 J/m² too low. So the least change is supported only for a change of metal. A single contact angle, fitted to all pairs, does better, at 0.60. Pairs that reacted in the laboratory were left out, though some are allowed here, such as Ti on MgO. The angle was not scored, and the height and the barrier are unchecked. Three pairs that were found later, on Y₂O₃ and BaTiO₃, were missed by 0.4 to 0.6 J/m², and leave those figures nearly as they are. Only 16 of the listed crystals were compared, so the rest are unchecked, as are films of Sb, Bi and compounds.", "properties": {"work of adhesion": {"bar": "missed, with an error in a change of 0.73 J/m² where at most 0.45 was allowed, and 73% of signs right where 80% were needed", "least_change_taken_as_resolved": "0.8 J/m²"}}, "failed": {"a work of adhesion's change between two substrates": "an error in a change of 0.68 J/m², against a bar of 0.45 and 0.60 for predicting no change"}}, "work_of_adhesion_J_per_m2": 0.62, "work_to_part_J_per_m2": 0.62, "work_to_part_before_sides_relax_J_per_m2": 0.72, "work_to_part_by_PET_MAD_J_per_m2": 0.17, "given_back_as_sides_relax_J_per_m2": {"film": 0.03, "ceramic": 0.07}, "contact_angle_degrees": 120, "metal_surface_energy_J_per_m2": 1.22, "ceramic_surface_energy_mean_of_both_faces_J_per_m2": 1.37, "first_layer_above_highest_ceramic_atom_angstrom": 2.23, "first_layer_to_nearest_ceramic_atom": {"Au–O": {"least_angstrom": 2.38, "mean_angstrom": 2.92, "film_atoms": 16, "film_atoms_near_the_least": 6, "near_means_within_angstrom": 0.35}, "Au–Hf": {"least_angstrom": 3.36, "mean_angstrom": 3.84, "film_atoms": 16, "film_atoms_near_the_least": 6, "near_means_within_angstrom": 0.35}, "Au–Si": {"least_angstrom": 3.45, "mean_angstrom": 3.8, "film_atoms": 16, "film_atoms_near_the_least": 8, "near_means_within_angstrom": 0.35}}, "in_the_top_angstrom_of_a_cell_of_the_bare_face": "2 O", "area_angstrom2": 117.5, "film_principal_strains": [0.0285, -0.0193], "angle_as_laid_between_film_shortest_in_plane_bond_and_face_shortest_repeat_degrees": 0.0, "k_mesh": [4, 2, 1], "electron_barrier_with_HSE06_edges_eV": 3.01, "ceramic_HSE06_gap_on_its_mesh_eV": 7.3, "barrier_range_over_the_middle_atoms_eV": 0.43, "barrier_definition": "The bulk's HSE06 conduction edge, lined up on the electrostatic potential at the slab's middle atoms, less the slab's r²SCAN+rVV10 Fermi level. The range is the span of those atoms' line-ups. That span is between single sites of a thin, relaxed slab, and isn't the mean's error. In 173 test designs the innermost atoms alone moved the mean by at most about 0.25 eV.", "bulk_HSE06_and_r2SCAN_edges_seconds_on_16_CPUs": 36, "structure_relaxed_by_PET_MAD": {"cell_angstrom": [[5.964, 0.0, 0.0], [0.0, 19.7, 0.0], [0.0, 0.0, 29.54]], "elements": ["O", "O", "O", "O", "O", "O", "Hf", "Hf", "Hf", "Si", "Si", "Si", "O", "O", "O", "O", "O", "O", "Hf", "Hf", "Hf", "Si", "Si", "Si", "O", "O", "O", "O", "O", "O", "O", "O", "O", "O", "O", "O", "O", "O", "O", "O", "O", "O", "Hf", "Hf", "Hf", "Si", "Si", "Si", "O", "O", "O", "O", "O", "O", "Hf", "Hf", "Hf", "Si", "Si", "Si", "O", "O", "O", "O", "O", "O", "O", "O", "O", "O", "O", "O", "O", "O", "O", "O", "O", "O", "Hf", "Hf", "Hf", "O", "O", "O", "Si", "Si", "Si", "O", "O", "O", "Hf", "Hf", "Hf", "Si", "Si", "Si", "O", "O", "O", "O", "O", "O", "O", "O", "O", "O", "O", "O", "Au", "Au", "Au", "Au", "Au", "Au", "Au", "Au", "Au", "Au", "Au", "Au", "Au", "Au", "Au", "Au", "Au", "Au", "Au", "Au", "Au", "Au", "Au", "Au", "Au", "Au", "Au", "Au", "Au", "Au", "Au", "Au", "Au", "Au", "Au", "Au", "Au", "Au", "Au", "Au", "Au", "Au", "Au", "Au", "Au", "Au", "Au", "Au", "Au", "Au", "Au", "Au", "Au", "Au", "Au", "Au", "Au", "Au", "Au", "Au", "Au", "Au", "Au", "Au"], "positions_angstrom": [[2.48, 1.641, 5.5], [2.48, 8.208, 5.5], [2.48, 14.775, 5.5], [3.483, 4.925, 5.5], [3.483, 11.491, 5.5], [3.483, 18.058, 5.5], [5.156, 4.925, 6.723], [5.156, 11.491, 6.723], [5.156, 18.058, 6.723], [3.689, 1.642, 6.557], [3.689, 8.208, 6.557], [3.689, 14.775, 6.557], [4.838, 2.825, 6.553], [4.838, 9.391, 6.553], [4.838, 15.958, 6.553], [4.838, 0.458, 6.553], [4.838, 7.025, 6.553], [4.838, 13.592, 6.553], [0.808, 1.642, 6.723], [0.808, 8.208, 6.723], [0.808, 14.775, 6.723], [2.274, 4.925, 6.557], [2.274, 11.491, 6.557], [2.274, 18.058, 6.557], [1.126, 6.108, 6.553], [1.126, 12.674, 6.553], [1.126, 19.241, 6.553], [1.126, 3.742, 6.553], [1.126, 10.308, 6.553], [1.126, 16.875, 6.553], [2.705, 1.642, 7.901], [2.705, 8.208, 7.901], [2.705, 14.775, 7.901], [3.259, 4.925, 7.901], [3.259, 11.492, 7.901], [3.259, 18.058, 7.901], [5.618, 4.925, 8.747], [5.618, 11.492, 8.747], [5.618, 18.058, 8.747], [0.346, 1.642, 8.747], [0.346, 8.208, 8.747], [0.346, 14.775, 8.747], [2.237, 1.642, 9.956], [2.237, 8.208, 9.956], [2.237, 14.775, 9.956], [0.746, 4.925, 9.956], [0.746, 11.492, 9.956], [0.746, 18.058, 9.956], [1.82, 6.139, 9.956], [1.82, 12.706, 9.956], [1.82, 19.272, 9.956], [1.82, 3.711, 9.956], [1.82, 10.277, 9.956], [1.82, 16.844, 9.956], [3.728, 4.925, 9.956], [3.728, 11.492, 9.956], [3.728, 18.058, 9.956], [5.219, 1.642, 9.956], [5.219, 8.208, 9.956], [5.219, 14.775, 9.956], [4.144, 2.856, 9.956], [4.144, 9.423, 9.956], [4.144, 15.989, 9.956], [4.144, 0.427, 9.956], [4.144, 6.994, 9.956], [4.144, 13.56, 9.956], [5.631, 4.929, 11.186], [5.631, 11.494, 11.18], [5.631, 18.057, 11.186], [0.333, 1.642, 11.181], [0.332, 8.208, 11.187], [0.333, 14.777, 11.186], [2.69, 1.64, 12.03], [2.687, 8.198, 12.04], [2.685, 14.781, 12.042], [3.28, 4.935, 12.041], [3.276, 11.494, 12.035], [3.276, 18.05, 12.04], [5.178, 4.92, 13.208], [5.186, 11.489, 13.194], [5.175, 18.061, 13.207], [4.826, 2.832, 13.352], [4.835, 9.398, 13.342], [4.828, 15.967, 13.362], [3.692, 1.642, 13.341], [3.698, 8.209, 13.344], [3.702, 14.77, 13.341], [4.829, 0.453, 13.354], [4.828, 7.014, 13.371], [4.839, 13.584, 13.336], [0.783, 1.64, 13.193], [0.786, 8.21, 13.208], [0.786, 14.771, 13.204], [2.262, 4.921, 13.34], [2.274, 11.491, 13.348], [2.265, 18.056, 13.345], [1.134, 6.117, 13.364], [1.138, 12.68, 13.358], [1.128, 19.244, 13.342], [1.126, 3.734, 13.331], [1.136, 10.303, 13.352], [1.135, 16.861, 13.369], [2.5, 1.641, 14.425], [2.519, 8.234, 14.445], [2.528, 14.747, 14.447], [3.434, 4.9, 14.447], [3.468, 11.492, 14.431], [3.442, 18.08, 14.445], [5.881, 4.293, 16.787], [4.428, 21.523, 16.871], [5.868, 9.196, 16.796], [4.409, 6.76, 16.882], [8.858, 4.29, 16.877], [7.327, 21.528, 16.862], [5.861, 14.148, 16.792], [4.394, 11.676, 16.866], [8.835, 9.209, 16.886], [7.321, 6.739, 16.86], [5.878, 19.055, 16.81], [4.407, 16.599, 16.884], [8.834, 14.14, 16.875], [7.294, 11.669, 16.854], [8.856, 19.065, 16.892], [7.324, 16.615, 16.875], [7.368, 5.081, 19.269], [5.884, 22.325, 19.282], [7.35, 10.008, 19.27], [5.87, 7.553, 19.295], [4.394, 5.079, 19.275], [8.862, 22.328, 19.251], [7.34, 14.927, 19.274], [5.844, 12.47, 19.274], [4.365, 10.007, 19.26], [8.849, 7.539, 19.273], [7.369, 19.86, 19.27], [5.864, 17.402, 19.299], [4.364, 14.928, 19.267], [8.831, 12.477, 19.244], [4.384, 19.858, 19.275], [8.845, 17.389, 19.277], [8.85, 5.878, 21.673], [7.359, 3.416, 21.673], [8.85, 10.803, 21.673], [7.359, 8.341, 21.673], [5.868, 5.878, 21.673], [4.377, 3.416, 21.673], [8.85, 15.728, 21.673], [7.359, 13.266, 21.673], [5.868, 10.803, 21.673], [4.377, 8.341, 21.673], [8.85, 20.653, 21.673], [7.359, 18.191, 21.673], [5.868, 15.728, 21.673], [4.377, 13.266, 21.673], [5.868, 20.653, 21.673], [4.377, 18.191, 21.673], [5.868, 4.237, 24.04], [4.377, 21.474, 24.04], [5.868, 9.162, 24.04], [4.377, 6.699, 24.04], [8.85, 4.237, 24.04], [7.359, 21.474, 24.04], [5.868, 14.087, 24.04], [4.377, 11.624, 24.04], [8.85, 9.162, 24.04], [7.359, 6.699, 24.04], [5.868, 19.012, 24.04], [4.377, 16.549, 24.04], [8.85, 14.087, 24.04], [7.359, 11.624, 24.04], [8.85, 19.012, 24.04], [7.359, 16.549, 24.04]]}, "structure_relaxed_by_DFT": {"cell_angstrom": [[5.964, 0.0, 0.0], [0.0, 19.7, 0.0], [0.0, 0.0, 29.54]], "elements": ["O", "O", "O", "O", "O", "O", "Hf", "Hf", "Hf", "Si", "Si", "Si", "O", "O", "O", "O", "O", "O", "Hf", "Hf", "Hf", "Si", "Si", "Si", "O", "O", "O", "O", "O", "O", "O", "O", "O", "O", "O", "O", "O", "O", "O", "O", "O", "O", "Hf", "Hf", "Hf", "Si", "Si", "Si", "O", "O", "O", "O", "O", "O", "Hf", "Hf", "Hf", "Si", "Si", "Si", "O", "O", "O", "O", "O", "O", "O", "O", "O", "O", "O", "O", "O", "O", "O", "O", "O", "O", "Hf", "Hf", "Hf", "O", "O", "O", "Si", "Si", "Si", "O", "O", "O", "Hf", "Hf", "Hf", "Si", "Si", "Si", "O", "O", "O", "O", "O", "O", "O", "O", "O", "O", "O", "O", "Au", "Au", "Au", "Au", "Au", "Au", "Au", "Au", "Au", "Au", "Au", "Au", "Au", "Au", "Au", "Au", "Au", "Au", "Au", "Au", "Au", "Au", "Au", "Au", "Au", "Au", "Au", "Au", "Au", "Au", "Au", "Au", "Au", "Au", "Au", "Au", "Au", "Au", "Au", "Au", "Au", "Au", "Au", "Au", "Au", "Au", "Au", "Au", "Au", "Au", "Au", "Au", "Au", "Au", "Au", "Au", "Au", "Au", "Au", "Au", "Au", "Au", "Au", "Au"], "positions_angstrom": [[2.48, 1.641, 5.5], [2.48, 8.208, 5.5], [2.48, 14.775, 5.5], [3.483, 4.925, 5.5], [3.483, 11.491, 5.5], [3.483, 18.058, 5.5], [5.156, 4.925, 6.723], [5.156, 11.491, 6.723], [5.156, 18.058, 6.723], [3.689, 1.642, 6.557], [3.689, 8.208, 6.557], [3.689, 14.775, 6.557], [4.838, 2.825, 6.553], [4.838, 9.391, 6.553], [4.838, 15.958, 6.553], [4.838, 0.458, 6.553], [4.838, 7.025, 6.553], [4.838, 13.592, 6.553], [0.808, 1.642, 6.723], [0.808, 8.208, 6.723], [0.808, 14.775, 6.723], [2.274, 4.925, 6.557], [2.274, 11.491, 6.557], [2.274, 18.058, 6.557], [1.126, 6.108, 6.553], [1.126, 12.674, 6.553], [1.126, 19.241, 6.553], [1.126, 3.742, 6.553], [1.126, 10.308, 6.553], [1.126, 16.875, 6.553], [2.705, 1.642, 7.901], [2.705, 8.208, 7.901], [2.705, 14.775, 7.901], [3.259, 4.925, 7.901], [3.259, 11.492, 7.901], [3.259, 18.058, 7.901], [5.618, 4.925, 8.747], [5.618, 11.492, 8.747], [5.618, 18.058, 8.747], [0.346, 1.642, 8.747], [0.346, 8.208, 8.747], [0.346, 14.775, 8.747], [2.237, 1.642, 9.956], [2.237, 8.208, 9.956], [2.237, 14.775, 9.956], [0.746, 4.925, 9.956], [0.746, 11.492, 9.956], [0.746, 18.058, 9.956], [1.82, 6.139, 9.956], [1.82, 12.706, 9.956], [1.82, 19.272, 9.956], [1.82, 3.711, 9.956], [1.82, 10.277, 9.956], [1.82, 16.844, 9.956], [3.728, 4.925, 9.956], [3.728, 11.492, 9.956], [3.728, 18.058, 9.956], [5.219, 1.642, 9.956], [5.219, 8.208, 9.956], [5.219, 14.775, 9.956], [4.144, 2.856, 9.956], [4.144, 9.423, 9.956], [4.144, 15.989, 9.956], [4.144, 0.427, 9.956], [4.144, 6.994, 9.956], [4.144, 13.56, 9.956], [5.626, 4.928, 11.176], [5.624, 11.491, 11.168], [5.625, 18.056, 11.175], [0.341, 1.641, 11.168], [0.339, 8.207, 11.174], [0.338, 14.777, 11.176], [2.685, 1.641, 11.996], [2.686, 8.197, 12.007], [2.681, 14.787, 12.009], [3.282, 4.938, 12.008], [3.279, 11.49, 11.998], [3.278, 18.046, 12.006], [5.184, 4.919, 13.23], [5.198, 11.49, 13.194], [5.184, 18.065, 13.217], [4.823, 2.834, 13.295], [4.836, 9.401, 13.278], [4.828, 15.971, 13.312], [3.697, 1.643, 13.295], [3.707, 8.212, 13.3], [3.713, 14.771, 13.289], [4.825, 0.452, 13.291], [4.825, 7.013, 13.328], [4.836, 13.58, 13.269], [0.772, 1.641, 13.196], [0.779, 8.213, 13.215], [0.775, 14.771, 13.227], [2.248, 4.923, 13.287], [2.269, 11.493, 13.298], [2.256, 18.06, 13.298], [1.134, 6.124, 13.309], [1.142, 12.684, 13.298], [1.129, 19.249, 13.278], [1.127, 3.731, 13.268], [1.141, 10.303, 13.294], [1.137, 16.861, 13.326], [2.507, 1.64, 14.378], [2.532, 8.247, 14.401], [2.548, 14.742, 14.4], [3.408, 4.895, 14.402], [3.464, 11.492, 14.378], [3.429, 18.089, 14.401], [5.89, 4.366, 16.467], [4.472, 21.585, 16.652], [5.863, 9.246, 16.531], [4.427, 6.825, 16.677], [8.872, 4.357, 16.698], [7.311, 21.598, 16.629], [5.879, 14.221, 16.479], [4.414, 11.752, 16.655], [8.825, 9.288, 16.711], [7.308, 6.793, 16.651], [5.894, 19.103, 16.52], [4.436, 16.65, 16.668], [8.837, 14.214, 16.703], [7.265, 11.729, 16.634], [8.876, 19.145, 16.712], [7.317, 16.684, 16.658], [7.365, 5.09, 18.992], [5.897, 22.357, 19.008], [7.341, 10.028, 19.005], [5.879, 7.581, 19.029], [4.416, 5.088, 19.003], [8.869, 22.328, 18.974], [7.326, 14.945, 19.004], [5.842, 12.505, 19.005], [4.377, 10.022, 18.992], [8.852, 7.536, 18.999], [7.362, 19.878, 18.994], [5.866, 17.434, 19.028], [4.378, 14.94, 18.994], [8.827, 12.482, 18.977], [4.402, 19.876, 19.005], [8.849, 17.389, 18.999], [8.85, 5.841, 21.347], [7.359, 3.378, 21.347], [8.85, 10.766, 21.347], [7.359, 8.303, 21.347], [5.868, 5.841, 21.347], [4.377, 3.378, 21.347], [8.85, 15.691, 21.347], [7.359, 13.228, 21.347], [5.868, 10.766, 21.347], [4.377, 8.303, 21.347], [8.85, 20.616, 21.347], [7.359, 18.153, 21.347], [5.868, 15.691, 21.347], [4.377, 13.228, 21.347], [5.868, 20.616, 21.347], [4.377, 18.153, 21.347], [5.868, 4.199, 23.714], [4.377, 21.437, 23.714], [5.868, 9.124, 23.714], [4.377, 6.662, 23.714], [8.85, 4.199, 23.714], [7.359, 21.437, 23.714], [5.868, 14.049, 23.714], [4.377, 11.587, 23.714], [8.85, 9.124, 23.714], [7.359, 6.662, 23.714], [5.868, 18.974, 23.714], [4.377, 16.512, 23.714], [8.85, 14.049, 23.714], [7.359, 11.587, 23.714], [8.85, 18.974, 23.714], [7.359, 16.512, 23.714]]}, "run_times": ["search of a film's placings with PET-MAD (172 atoms): 92 s on 16 vCPUs (AMD EPYC).", "r²SCAN+rVV10 relaxation of a slab, 5 runs (64 to 172 atoms): 62 to 979 s each on 16 vCPUs (AMD EPYC).", "r²SCAN+rVV10 levels of a slab (172 atoms): 584 s on 16 vCPUs (Intel Xeon)."]}